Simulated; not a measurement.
{"series": "on β-Si₃N₄(0001) with 6.0 NH₂ and 6.0 NH per nm²: MBr₄ binds at N–H and loses Br as HBr", "what_changes": "the central atom M", "about": "These values are gathered from the members' own records, and the series may have further members that aren't given here. A pair of members is compared in the methods that have both. The methods disagree on it if two put it in opposite orders, each by more than any stated margin, and it's otherwise too close to tell if one is within that margin. Signs are counted likewise. A percentage is null where the mean size is within the margin. Agreement between methods doesn't show that they're right.", "quantities": [{"quantity": "the barrier from the lowest earlier minimum on the surface to the saddle, in eV", "methods_and_checks": [{"for": ["Ge"], "about": "Plane-wave PAW DFT on slabs in VASP 6.6.1, with no zero-point terms. A learned potential proposed the structures, r²SCAN+rVV10 converged them, and any other method is a single point on those. This sort of step missed our check against measurements. Against 4 measured apparent activation energies, of silanes with silica's OH and of water with Al–CH₃, with zero-point terms added, r²SCAN+rVV10 was off by 0.27 eV on average (31% of their mean size), and too low in 2. On the same structures the error was 0.26 eV (30%) in HSE06-D3(BJ), 0.28 eV (33%) in rev-vdW-DF2, 0.48 eV (56%) in RPBE. Of 5 differences over 0.3 eV between those cases, r²SCAN+rVV10 had the right sign in 3, and was off by 0.45 eV (55%) on average. One reference was measured in supercritical CO₂, and one is our slope through two measured rates. No barrier of a metal precursor, or on a nitride, was checked. As a rough test of energies, one molecule's ligand exchanges in r²SCAN+rVV10 released this share of a whole cycle's measured heat, which includes the film's condensation: 72% for Al₂O₃. These checks, and any counts of repeated searches, are from calculations in our DFT code, another code. On our DFT code's structures for 81 cases, VASP's barriers and energies differed from that code's by a mean 0.016 eV in r²SCAN+rVV10 (1.4% of their mean size), by 0.009 eV or less in HSE06-D3(BJ) and RPBE (under 1%), and by 0.031 eV in rev-vdW-DF2 (3%). In the 38 quickest of 64 cases that were repeated whole, r²SCAN+rVV10's values differed by a median 0.013 eV (1%). But three of those searches ended with another path or site, and had values up to fourfold, or 1.5 eV, apart. RPBE has no dispersion term, so can put a state that dispersion binds, as it does a large adsorbed molecule, far too high. The methods' agreement is therefore also counted without it."}, {"for": ["Si", "Ti"], "about": "Plane-wave PAW DFT on slabs in VASP 6.6.1, with no zero-point terms. A learned potential proposed the structures, r²SCAN+rVV10 converged them, and any other method is a single point on those. This sort of step missed our check against measurements. Against 4 measured apparent activation energies, of silanes with silica's OH and of water with Al–CH₃, with zero-point terms added, r²SCAN+rVV10 was off by 0.27 eV on average (31% of their mean size), and too low in 2. On the same structures the error was 0.26 eV (30%) in HSE06-D3(BJ), 0.28 eV (33%) in rev-vdW-DF2, 0.48 eV (56%) in RPBE. Of 5 differences over 0.3 eV between those cases, r²SCAN+rVV10 had the right sign in 3, and was off by 0.45 eV (55%) on average. One reference was measured in supercritical CO₂, and one is our slope through two measured rates. No barrier of a metal precursor, or on a nitride, was checked. As a rough test of energies, one molecule's ligand exchanges in r²SCAN+rVV10 released this share of a whole cycle's measured heat, which includes the film's condensation: 72% for Al₂O₃. These checks, and any counts of repeated searches, are from calculations in our DFT code, another code. On our DFT code's structures for 81 cases, VASP's barriers and energies differed from that code's by a mean 0.016 eV in r²SCAN+rVV10 (1.4% of their mean size), by 0.009 eV or less in HSE06-D3(BJ) and RPBE (under 1%), and by 0.031 eV in rev-vdW-DF2 (3%). In the 38 quickest of 64 cases that were repeated whole, r²SCAN+rVV10's values differed by a median 0.013 eV (1%). But three of those searches ended with another path or site, and had values up to fourfold, or 1.5 eV, apart. RPBE has no dispersion term, so can put a state that dispersion binds, as it does a large adsorbed molecule, far too high. The methods' agreement is therefore also counted without it. A value “on a cluster” is a hybrid's on the slab, corrected to the named method on a cluster that is cut from it, and so isn't independent of that hybrid's."}], "members": [{"member": "Ge", "note": "Only a later part of the step has a saddle."}, {"member": "Si", "note": "Its own record lists a doubt.", "r²SCAN+rVV10": 0.34, "HSE06-D3(BJ)": 0.29, "rev-vdW-DF2": 0.32, "RPBE": 1.01, "ωB97M-V on a cluster": 0.31}, {"member": "Ti", "note": "Its own record lists a doubt.", "r²SCAN+rVV10": 0.89, "HSE06-D3(BJ)": 0.94, "rev-vdW-DF2": 0.81, "RPBE": 0.79, "ωB97M-V on a cluster": 0.99}], "agreement": {"margin": 0.03, "all methods but RPBE and ωB97M-V on a cluster": {"on_each_member's_sign": {"agree": 2, "disagree": 0}, "on_each_pair's_order": {"agree": 1, "disagree": 0}}, "all methods": {"on_each_member's_sign": {"agree": 2, "disagree": 0}, "on_each_pair's_order": {"agree": 0, "disagree": 1}}, "HSE06-D3(BJ) against r²SCAN+rVV10": {"on_each_member's_sign": {"agree": 2, "disagree": 0}, "on_each_pair's_order": {"agree": 1, "disagree": 0}, "mean_difference": 0.0, "mean_absolute_difference_as_percent_of_the_mean_size": 8.1, "mean_absolute_difference_in_changes_between_members_as_percent_of_their_mean_size": 18.2}, "rev-vdW-DF2 against r²SCAN+rVV10": {"on_each_member's_sign": {"agree": 2, "disagree": 0}, "on_each_pair's_order": {"agree": 1, "disagree": 0}, "mean_difference": -0.05, "mean_absolute_difference_as_percent_of_the_mean_size": 8.1, "mean_absolute_difference_in_changes_between_members_as_percent_of_their_mean_size": 10.9}, "RPBE against r²SCAN+rVV10": {"on_each_member's_sign": {"agree": 2, "disagree": 0}, "on_each_pair's_order": {"agree": 0, "disagree": 1}, "mean_difference": 0.285, "mean_absolute_difference_as_percent_of_the_mean_size": 62.6, "mean_absolute_difference_in_changes_between_members_as_percent_of_their_mean_size": 140.0}, "ωB97M-V on a cluster against r²SCAN+rVV10": {"on_each_member's_sign": {"agree": 2, "disagree": 0}, "on_each_pair's_order": {"agree": 1, "disagree": 0}, "mean_difference": 0.035, "mean_absolute_difference_as_percent_of_the_mean_size": 10.6, "mean_absolute_difference_in_changes_between_members_as_percent_of_their_mean_size": 23.6}}}, {"quantity": "the largest rise on the whole way from the reactants to the products, any desorption included, in eV", "methods_and_checks": [{"for": ["Ge"], "about": "Plane-wave PAW DFT on slabs in VASP 6.6.1, with no zero-point terms. A learned potential proposed the structures, r²SCAN+rVV10 converged them, and any other method is a single point on those. This sort of step missed our check against measurements. Against 4 measured apparent activation energies, of silanes with silica's OH and of water with Al–CH₃, with zero-point terms added, r²SCAN+rVV10 was off by 0.27 eV on average (31% of their mean size), and too low in 2. On the same structures the error was 0.26 eV (30%) in HSE06-D3(BJ), 0.28 eV (33%) in rev-vdW-DF2, 0.48 eV (56%) in RPBE. Of 5 differences over 0.3 eV between those cases, r²SCAN+rVV10 had the right sign in 3, and was off by 0.45 eV (55%) on average. One reference was measured in supercritical CO₂, and one is our slope through two measured rates. No barrier of a metal precursor, or on a nitride, was checked. As a rough test of energies, one molecule's ligand exchanges in r²SCAN+rVV10 released this share of a whole cycle's measured heat, which includes the film's condensation: 72% for Al₂O₃. These checks, and any counts of repeated searches, are from calculations in our DFT code, another code. On our DFT code's structures for 81 cases, VASP's barriers and energies differed from that code's by a mean 0.016 eV in r²SCAN+rVV10 (1.4% of their mean size), by 0.009 eV or less in HSE06-D3(BJ) and RPBE (under 1%), and by 0.031 eV in rev-vdW-DF2 (3%). In the 38 quickest of 64 cases that were repeated whole, r²SCAN+rVV10's values differed by a median 0.013 eV (1%). But three of those searches ended with another path or site, and had values up to fourfold, or 1.5 eV, apart. RPBE has no dispersion term, so can put a state that dispersion binds, as it does a large adsorbed molecule, far too high. The methods' agreement is therefore also counted without it."}, {"for": ["Si", "Ti"], "about": "Plane-wave PAW DFT on slabs in VASP 6.6.1, with no zero-point terms. A learned potential proposed the structures, r²SCAN+rVV10 converged them, and any other method is a single point on those. This sort of step missed our check against measurements. Against 4 measured apparent activation energies, of silanes with silica's OH and of water with Al–CH₃, with zero-point terms added, r²SCAN+rVV10 was off by 0.27 eV on average (31% of their mean size), and too low in 2. On the same structures the error was 0.26 eV (30%) in HSE06-D3(BJ), 0.28 eV (33%) in rev-vdW-DF2, 0.48 eV (56%) in RPBE. Of 5 differences over 0.3 eV between those cases, r²SCAN+rVV10 had the right sign in 3, and was off by 0.45 eV (55%) on average. One reference was measured in supercritical CO₂, and one is our slope through two measured rates. No barrier of a metal precursor, or on a nitride, was checked. As a rough test of energies, one molecule's ligand exchanges in r²SCAN+rVV10 released this share of a whole cycle's measured heat, which includes the film's condensation: 72% for Al₂O₃. These checks, and any counts of repeated searches, are from calculations in our DFT code, another code. On our DFT code's structures for 81 cases, VASP's barriers and energies differed from that code's by a mean 0.016 eV in r²SCAN+rVV10 (1.4% of their mean size), by 0.009 eV or less in HSE06-D3(BJ) and RPBE (under 1%), and by 0.031 eV in rev-vdW-DF2 (3%). In the 38 quickest of 64 cases that were repeated whole, r²SCAN+rVV10's values differed by a median 0.013 eV (1%). But three of those searches ended with another path or site, and had values up to fourfold, or 1.5 eV, apart. RPBE has no dispersion term, so can put a state that dispersion binds, as it does a large adsorbed molecule, far too high. The methods' agreement is therefore also counted without it. A value “on a cluster” is a hybrid's on the slab, corrected to the named method on a cluster that is cut from it, and so isn't independent of that hybrid's."}], "members": [{"member": "Ge", "note": "Only a later part of the step has a saddle."}, {"member": "Si", "note": "Its own record lists a doubt.", "r²SCAN+rVV10": 0.34, "HSE06-D3(BJ)": 0.29, "rev-vdW-DF2": 0.32, "RPBE": 1.29, "ωB97M-V on a cluster": 0.31}, {"member": "Ti", "note": "Its own record lists a doubt.", "r²SCAN+rVV10": 0.93, "HSE06-D3(BJ)": 1.0, "rev-vdW-DF2": 0.81, "RPBE": 1.28, "ωB97M-V on a cluster": 0.99}], "agreement": {"margin": 0.03, "all methods but RPBE and ωB97M-V on a cluster": {"on_each_member's_sign": {"agree": 2, "disagree": 0}, "on_each_pair's_order": {"agree": 1, "disagree": 0}}, "all methods": {"on_each_member's_sign": {"agree": 2, "disagree": 0}, "on_each_pair's_order": {"agree": 0, "disagree": 0, "too_close_to_tell": 1}}, "HSE06-D3(BJ) against r²SCAN+rVV10": {"on_each_member's_sign": {"agree": 2, "disagree": 0}, "on_each_pair's_order": {"agree": 1, "disagree": 0}, "mean_difference": 0.01, "mean_absolute_difference_as_percent_of_the_mean_size": 9.4, "mean_absolute_difference_in_changes_between_members_as_percent_of_their_mean_size": 20.3}, "rev-vdW-DF2 against r²SCAN+rVV10": {"on_each_member's_sign": {"agree": 2, "disagree": 0}, "on_each_pair's_order": {"agree": 1, "disagree": 0}, "mean_difference": -0.07, "mean_absolute_difference_as_percent_of_the_mean_size": 11.0, "mean_absolute_difference_in_changes_between_members_as_percent_of_their_mean_size": 16.9}, "RPBE against r²SCAN+rVV10": {"on_each_member's_sign": {"agree": 2, "disagree": 0}, "on_each_pair's_order": {"agree": 0, "disagree": 0, "too_close_to_tell": 1}, "mean_difference": 0.65, "mean_absolute_difference_as_percent_of_the_mean_size": 102.4, "mean_absolute_difference_in_changes_between_members_as_percent_of_their_mean_size": 101.7}, "ωB97M-V on a cluster against r²SCAN+rVV10": {"on_each_member's_sign": {"agree": 2, "disagree": 0}, "on_each_pair's_order": {"agree": 1, "disagree": 0}, "mean_difference": 0.015, "mean_absolute_difference_as_percent_of_the_mean_size": 7.1, "mean_absolute_difference_in_changes_between_members_as_percent_of_their_mean_size": 15.3}}}, {"quantity": "the saddle's energy from the gas, in eV", "methods_and_checks": [{"for": ["Ge"], "about": "Plane-wave PAW DFT on slabs in VASP 6.6.1, with no zero-point terms. A learned potential proposed the structures, r²SCAN+rVV10 converged them, and any other method is a single point on those. This sort of step missed our check against measurements. Against 4 measured apparent activation energies, of silanes with silica's OH and of water with Al–CH₃, with zero-point terms added, r²SCAN+rVV10 was off by 0.27 eV on average (31% of their mean size), and too low in 2. On the same structures the error was 0.26 eV (30%) in HSE06-D3(BJ), 0.28 eV (33%) in rev-vdW-DF2, 0.48 eV (56%) in RPBE. Of 5 differences over 0.3 eV between those cases, r²SCAN+rVV10 had the right sign in 3, and was off by 0.45 eV (55%) on average. One reference was measured in supercritical CO₂, and one is our slope through two measured rates. No barrier of a metal precursor, or on a nitride, was checked. As a rough test of energies, one molecule's ligand exchanges in r²SCAN+rVV10 released this share of a whole cycle's measured heat, which includes the film's condensation: 72% for Al₂O₃. These checks, and any counts of repeated searches, are from calculations in our DFT code, another code. On our DFT code's structures for 81 cases, VASP's barriers and energies differed from that code's by a mean 0.016 eV in r²SCAN+rVV10 (1.4% of their mean size), by 0.009 eV or less in HSE06-D3(BJ) and RPBE (under 1%), and by 0.031 eV in rev-vdW-DF2 (3%). In the 38 quickest of 64 cases that were repeated whole, r²SCAN+rVV10's values differed by a median 0.013 eV (1%). But three of those searches ended with another path or site, and had values up to fourfold, or 1.5 eV, apart. RPBE has no dispersion term, so can put a state that dispersion binds, as it does a large adsorbed molecule, far too high. The methods' agreement is therefore also counted without it."}, {"for": ["Si", "Ti"], "about": "Plane-wave PAW DFT on slabs in VASP 6.6.1, with no zero-point terms. A learned potential proposed the structures, r²SCAN+rVV10 converged them, and any other method is a single point on those. This sort of step missed our check against measurements. Against 4 measured apparent activation energies, of silanes with silica's OH and of water with Al–CH₃, with zero-point terms added, r²SCAN+rVV10 was off by 0.27 eV on average (31% of their mean size), and too low in 2. On the same structures the error was 0.26 eV (30%) in HSE06-D3(BJ), 0.28 eV (33%) in rev-vdW-DF2, 0.48 eV (56%) in RPBE. Of 5 differences over 0.3 eV between those cases, r²SCAN+rVV10 had the right sign in 3, and was off by 0.45 eV (55%) on average. One reference was measured in supercritical CO₂, and one is our slope through two measured rates. No barrier of a metal precursor, or on a nitride, was checked. As a rough test of energies, one molecule's ligand exchanges in r²SCAN+rVV10 released this share of a whole cycle's measured heat, which includes the film's condensation: 72% for Al₂O₃. These checks, and any counts of repeated searches, are from calculations in our DFT code, another code. On our DFT code's structures for 81 cases, VASP's barriers and energies differed from that code's by a mean 0.016 eV in r²SCAN+rVV10 (1.4% of their mean size), by 0.009 eV or less in HSE06-D3(BJ) and RPBE (under 1%), and by 0.031 eV in rev-vdW-DF2 (3%). In the 38 quickest of 64 cases that were repeated whole, r²SCAN+rVV10's values differed by a median 0.013 eV (1%). But three of those searches ended with another path or site, and had values up to fourfold, or 1.5 eV, apart. RPBE has no dispersion term, so can put a state that dispersion binds, as it does a large adsorbed molecule, far too high. The methods' agreement is therefore also counted without it. A value “on a cluster” is a hybrid's on the slab, corrected to the named method on a cluster that is cut from it, and so isn't independent of that hybrid's."}], "members": [{"member": "Ge", "note": "Only a later part of the step has a saddle."}, {"member": "Si", "note": "Its own record lists a doubt.", "r²SCAN+rVV10": -0.11, "HSE06-D3(BJ)": -0.29, "rev-vdW-DF2": -0.08, "RPBE": 1.29, "ωB97M-V on a cluster": -0.24}, {"member": "Ti", "note": "Its own record lists a doubt.", "r²SCAN+rVV10": -0.06, "HSE06-D3(BJ)": -0.38, "rev-vdW-DF2": 0.05, "RPBE": 1.28, "ωB97M-V on a cluster": -0.19}], "agreement": {"margin": 0.03, "all methods but RPBE and ωB97M-V on a cluster": {"on_each_member's_sign": {"agree": 1, "disagree": 1}, "on_each_pair's_order": {"agree": 0, "disagree": 1}}, "all methods": {"on_each_member's_sign": {"agree": 0, "disagree": 2}, "on_each_pair's_order": {"agree": 0, "disagree": 1}}, "HSE06-D3(BJ) against r²SCAN+rVV10": {"on_each_member's_sign": {"agree": 2, "disagree": 0}, "on_each_pair's_order": {"agree": 0, "disagree": 1}, "mean_difference": -0.25, "mean_absolute_difference_as_percent_of_the_mean_size": 294.1, "mean_absolute_difference_in_changes_between_members_as_percent_of_their_mean_size": 280.0}, "rev-vdW-DF2 against r²SCAN+rVV10": {"on_each_member's_sign": {"agree": 1, "disagree": 1}, "on_each_pair's_order": {"agree": 1, "disagree": 0}, "mean_difference": 0.07, "mean_absolute_difference_as_percent_of_the_mean_size": 82.4, "mean_absolute_difference_in_changes_between_members_as_percent_of_their_mean_size": 160.0}, "RPBE against r²SCAN+rVV10": {"on_each_member's_sign": {"agree": 0, "disagree": 2}, "on_each_pair's_order": {"agree": 0, "disagree": 0, "too_close_to_tell": 1}, "mean_difference": 1.37, "mean_absolute_difference_as_percent_of_the_mean_size": 1611.8, "mean_absolute_difference_in_changes_between_members_as_percent_of_their_mean_size": 120.0}, "ωB97M-V on a cluster against r²SCAN+rVV10": {"on_each_member's_sign": {"agree": 2, "disagree": 0}, "on_each_pair's_order": {"agree": 1, "disagree": 0}, "mean_difference": -0.13, "mean_absolute_difference_as_percent_of_the_mean_size": 152.9, "mean_absolute_difference_in_changes_between_members_as_percent_of_their_mean_size": 0.0}}}, {"quantity": "the adsorption energy, in eV", "methods_and_checks": [{"for": ["Ge"], "about": "Plane-wave PAW DFT on slabs in VASP 6.6.1, with no zero-point terms. A learned potential proposed the structures, r²SCAN+rVV10 converged them, and any other method is a single point on those. This sort of step missed our check against measurements. Against 4 measured apparent activation energies, of silanes with silica's OH and of water with Al–CH₃, with zero-point terms added, r²SCAN+rVV10 was off by 0.27 eV on average (31% of their mean size), and too low in 2. On the same structures the error was 0.26 eV (30%) in HSE06-D3(BJ), 0.28 eV (33%) in rev-vdW-DF2, 0.48 eV (56%) in RPBE. Of 5 differences over 0.3 eV between those cases, r²SCAN+rVV10 had the right sign in 3, and was off by 0.45 eV (55%) on average. One reference was measured in supercritical CO₂, and one is our slope through two measured rates. No barrier of a metal precursor, or on a nitride, was checked. As a rough test of energies, one molecule's ligand exchanges in r²SCAN+rVV10 released this share of a whole cycle's measured heat, which includes the film's condensation: 72% for Al₂O₃. These checks, and any counts of repeated searches, are from calculations in our DFT code, another code. On our DFT code's structures for 81 cases, VASP's barriers and energies differed from that code's by a mean 0.016 eV in r²SCAN+rVV10 (1.4% of their mean size), by 0.009 eV or less in HSE06-D3(BJ) and RPBE (under 1%), and by 0.031 eV in rev-vdW-DF2 (3%). In the 38 quickest of 64 cases that were repeated whole, r²SCAN+rVV10's values differed by a median 0.013 eV (1%). But three of those searches ended with another path or site, and had values up to fourfold, or 1.5 eV, apart. RPBE has no dispersion term, so can put a state that dispersion binds, as it does a large adsorbed molecule, far too high. The methods' agreement is therefore also counted without it."}, {"for": ["Si", "Ti"], "about": "Plane-wave PAW DFT on slabs in VASP 6.6.1, with no zero-point terms. A learned potential proposed the structures, r²SCAN+rVV10 converged them, and any other method is a single point on those. This sort of step missed our check against measurements. Against 4 measured apparent activation energies, of silanes with silica's OH and of water with Al–CH₃, with zero-point terms added, r²SCAN+rVV10 was off by 0.27 eV on average (31% of their mean size), and too low in 2. On the same structures the error was 0.26 eV (30%) in HSE06-D3(BJ), 0.28 eV (33%) in rev-vdW-DF2, 0.48 eV (56%) in RPBE. Of 5 differences over 0.3 eV between those cases, r²SCAN+rVV10 had the right sign in 3, and was off by 0.45 eV (55%) on average. One reference was measured in supercritical CO₂, and one is our slope through two measured rates. No barrier of a metal precursor, or on a nitride, was checked. As a rough test of energies, one molecule's ligand exchanges in r²SCAN+rVV10 released this share of a whole cycle's measured heat, which includes the film's condensation: 72% for Al₂O₃. These checks, and any counts of repeated searches, are from calculations in our DFT code, another code. On our DFT code's structures for 81 cases, VASP's barriers and energies differed from that code's by a mean 0.016 eV in r²SCAN+rVV10 (1.4% of their mean size), by 0.009 eV or less in HSE06-D3(BJ) and RPBE (under 1%), and by 0.031 eV in rev-vdW-DF2 (3%). In the 38 quickest of 64 cases that were repeated whole, r²SCAN+rVV10's values differed by a median 0.013 eV (1%). But three of those searches ended with another path or site, and had values up to fourfold, or 1.5 eV, apart. RPBE has no dispersion term, so can put a state that dispersion binds, as it does a large adsorbed molecule, far too high. The methods' agreement is therefore also counted without it. A value “on a cluster” is a hybrid's on the slab, corrected to the named method on a cluster that is cut from it, and so isn't independent of that hybrid's."}], "members": [{"member": "Ge", "note": "Its own record lists a doubt. Its path starts with one bond already parted, for which no saddle was located.", "r²SCAN+rVV10": -0.46, "HSE06-D3(BJ)": -0.6, "rev-vdW-DF2": -0.44, "RPBE": 0.23}, {"member": "Si", "note": "Its own record lists a doubt.", "r²SCAN+rVV10": -0.44, "HSE06-D3(BJ)": -0.58, "rev-vdW-DF2": -0.4, "RPBE": 0.27, "ωB97M-V on a cluster": -0.56}, {"member": "Ti", "note": "Its own record lists a doubt.", "r²SCAN+rVV10": -0.89, "HSE06-D3(BJ)": -1.24, "rev-vdW-DF2": -0.76, "RPBE": 0.49, "ωB97M-V on a cluster": -1.07}], "agreement": {"margin": 0.03, "all methods but RPBE and ωB97M-V on a cluster": {"on_each_member's_sign": {"agree": 3, "disagree": 0}, "on_each_pair's_order": {"agree": 2, "disagree": 0, "too_close_to_tell": 1}}, "all methods": {"on_each_member's_sign": {"agree": 0, "disagree": 3}, "on_each_pair's_order": {"agree": 0, "disagree": 2, "too_close_to_tell": 1}}, "HSE06-D3(BJ) against r²SCAN+rVV10": {"on_each_member's_sign": {"agree": 3, "disagree": 0}, "on_each_pair's_order": {"agree": 2, "disagree": 0, "too_close_to_tell": 1}, "mean_difference": -0.21, "mean_absolute_difference_as_percent_of_the_mean_size": 35.2, "mean_absolute_difference_in_changes_between_members_as_percent_of_their_mean_size": 46.7}, "rev-vdW-DF2 against r²SCAN+rVV10": {"on_each_member's_sign": {"agree": 3, "disagree": 0}, "on_each_pair's_order": {"agree": 2, "disagree": 0, "too_close_to_tell": 1}, "mean_difference": 0.0633, "mean_absolute_difference_as_percent_of_the_mean_size": 10.6, "mean_absolute_difference_in_changes_between_members_as_percent_of_their_mean_size": 24.4}, "RPBE against r²SCAN+rVV10": {"on_each_member's_sign": {"agree": 0, "disagree": 3}, "on_each_pair's_order": {"agree": 0, "disagree": 2, "too_close_to_tell": 1}, "mean_difference": 0.927, "mean_absolute_difference_as_percent_of_the_mean_size": 155.3, "mean_absolute_difference_in_changes_between_members_as_percent_of_their_mean_size": 153.3}, "ωB97M-V on a cluster against r²SCAN+rVV10": {"on_each_member's_sign": {"agree": 2, "disagree": 0}, "on_each_pair's_order": {"agree": 1, "disagree": 0}, "mean_difference": -0.15, "mean_absolute_difference_as_percent_of_the_mean_size": 22.6, "mean_absolute_difference_in_changes_between_members_as_percent_of_their_mean_size": 13.3}}}, {"quantity": "the reaction energy, in eV", "methods_and_checks": [{"for": ["Ge"], "about": "Plane-wave PAW DFT on slabs in VASP 6.6.1, with no zero-point terms. A learned potential proposed the structures, r²SCAN+rVV10 converged them, and any other method is a single point on those. This sort of step missed our check against measurements. Against 4 measured apparent activation energies, of silanes with silica's OH and of water with Al–CH₃, with zero-point terms added, r²SCAN+rVV10 was off by 0.27 eV on average (31% of their mean size), and too low in 2. On the same structures the error was 0.26 eV (30%) in HSE06-D3(BJ), 0.28 eV (33%) in rev-vdW-DF2, 0.48 eV (56%) in RPBE. Of 5 differences over 0.3 eV between those cases, r²SCAN+rVV10 had the right sign in 3, and was off by 0.45 eV (55%) on average. One reference was measured in supercritical CO₂, and one is our slope through two measured rates. No barrier of a metal precursor, or on a nitride, was checked. As a rough test of energies, one molecule's ligand exchanges in r²SCAN+rVV10 released this share of a whole cycle's measured heat, which includes the film's condensation: 72% for Al₂O₃. These checks, and any counts of repeated searches, are from calculations in our DFT code, another code. On our DFT code's structures for 81 cases, VASP's barriers and energies differed from that code's by a mean 0.016 eV in r²SCAN+rVV10 (1.4% of their mean size), by 0.009 eV or less in HSE06-D3(BJ) and RPBE (under 1%), and by 0.031 eV in rev-vdW-DF2 (3%). In the 38 quickest of 64 cases that were repeated whole, r²SCAN+rVV10's values differed by a median 0.013 eV (1%). But three of those searches ended with another path or site, and had values up to fourfold, or 1.5 eV, apart. RPBE has no dispersion term, so can put a state that dispersion binds, as it does a large adsorbed molecule, far too high. The methods' agreement is therefore also counted without it."}, {"for": ["Si", "Ti"], "about": "Plane-wave PAW DFT on slabs in VASP 6.6.1, with no zero-point terms. A learned potential proposed the structures, r²SCAN+rVV10 converged them, and any other method is a single point on those. This sort of step missed our check against measurements. Against 4 measured apparent activation energies, of silanes with silica's OH and of water with Al–CH₃, with zero-point terms added, r²SCAN+rVV10 was off by 0.27 eV on average (31% of their mean size), and too low in 2. On the same structures the error was 0.26 eV (30%) in HSE06-D3(BJ), 0.28 eV (33%) in rev-vdW-DF2, 0.48 eV (56%) in RPBE. Of 5 differences over 0.3 eV between those cases, r²SCAN+rVV10 had the right sign in 3, and was off by 0.45 eV (55%) on average. One reference was measured in supercritical CO₂, and one is our slope through two measured rates. No barrier of a metal precursor, or on a nitride, was checked. As a rough test of energies, one molecule's ligand exchanges in r²SCAN+rVV10 released this share of a whole cycle's measured heat, which includes the film's condensation: 72% for Al₂O₃. These checks, and any counts of repeated searches, are from calculations in our DFT code, another code. On our DFT code's structures for 81 cases, VASP's barriers and energies differed from that code's by a mean 0.016 eV in r²SCAN+rVV10 (1.4% of their mean size), by 0.009 eV or less in HSE06-D3(BJ) and RPBE (under 1%), and by 0.031 eV in rev-vdW-DF2 (3%). In the 38 quickest of 64 cases that were repeated whole, r²SCAN+rVV10's values differed by a median 0.013 eV (1%). But three of those searches ended with another path or site, and had values up to fourfold, or 1.5 eV, apart. RPBE has no dispersion term, so can put a state that dispersion binds, as it does a large adsorbed molecule, far too high. The methods' agreement is therefore also counted without it. A value “on a cluster” is a hybrid's on the slab, corrected to the named method on a cluster that is cut from it, and so isn't independent of that hybrid's."}], "members": [{"member": "Ge", "note": "Its own record lists a doubt.", "r²SCAN+rVV10": 0.04, "HSE06-D3(BJ)": -0.17, "rev-vdW-DF2": 0.07, "RPBE": 0.77}, {"member": "Si", "note": "Its own record lists a doubt.", "r²SCAN+rVV10": -0.39, "HSE06-D3(BJ)": -0.58, "rev-vdW-DF2": -0.34, "RPBE": 0.41, "ωB97M-V on a cluster": -0.55}, {"member": "Ti", "note": "Its own record lists a doubt.", "r²SCAN+rVV10": -0.02, "HSE06-D3(BJ)": -0.32, "rev-vdW-DF2": 0.02, "RPBE": 0.74, "ωB97M-V on a cluster": -0.27}], "agreement": {"margin": 0.03, "all methods but RPBE and ωB97M-V on a cluster": {"on_each_member's_sign": {"agree": 1, "disagree": 1, "too_close_to_tell": 1}, "on_each_pair's_order": {"agree": 3, "disagree": 0}}, "all methods": {"on_each_member's_sign": {"agree": 0, "disagree": 3}, "on_each_pair's_order": {"agree": 2, "disagree": 0, "too_close_to_tell": 1}}, "HSE06-D3(BJ) against r²SCAN+rVV10": {"on_each_member's_sign": {"agree": 1, "disagree": 1, "too_close_to_tell": 1}, "on_each_pair's_order": {"agree": 3, "disagree": 0}, "mean_difference": -0.233, "mean_absolute_difference_as_percent_of_the_mean_size": 155.6, "mean_absolute_difference_in_changes_between_members_as_percent_of_their_mean_size": 25.6}, "rev-vdW-DF2 against r²SCAN+rVV10": {"on_each_member's_sign": {"agree": 2, "disagree": 0, "too_close_to_tell": 1}, "on_each_pair's_order": {"agree": 3, "disagree": 0}, "mean_difference": 0.04, "mean_absolute_difference_as_percent_of_the_mean_size": 26.7, "mean_absolute_difference_in_changes_between_members_as_percent_of_their_mean_size": 4.7}, "RPBE against r²SCAN+rVV10": {"on_each_member's_sign": {"agree": 1, "disagree": 1, "too_close_to_tell": 1}, "on_each_pair's_order": {"agree": 2, "disagree": 0, "too_close_to_tell": 1}, "mean_difference": 0.763, "mean_absolute_difference_as_percent_of_the_mean_size": 508.9, "mean_absolute_difference_in_changes_between_members_as_percent_of_their_mean_size": 16.3}, "ωB97M-V on a cluster against r²SCAN+rVV10": {"on_each_member's_sign": {"agree": 1, "disagree": 0, "too_close_to_tell": 1}, "on_each_pair's_order": {"agree": 1, "disagree": 0}, "mean_difference": -0.205, "mean_absolute_difference_as_percent_of_the_mean_size": 100.0, "mean_absolute_difference_in_changes_between_members_as_percent_of_their_mean_size": 24.3}}}]}